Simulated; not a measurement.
{"formula": "LaGaBi2", "space_group": "P4/mmm", "property": "Bader charges", "method": {"name": "r²SCAN+rVV10, with Bader's analysis of the density", "program": "our DFT code", "known_error": "In our tests on over 100 crystals, our DFT code's and VASP's mean charges of an element differed by 0.01 e in the median, and by about 0.3 e at most, in perchlorates, where our DFT code's match a calculation with all the electrons."}, "notes": ["A Bader charge is not an oxidation state: in a salt it's usually smaller, and in an alloy it also counts how the atoms share the space.", "Our own script averages the atoms' charges, and gives any maximum of the density on a bond between two like atoms of a non-metal or metalloid to those atoms.", "Electrons between the atoms, as in an electride, count as an atom's unless the density has a maximum there.", "The values leave out spin–orbit coupling."], "caution": "The crystal's structure or ground state is in some doubt; see the notes after the results.", "values": {"mean_charges_e": {"La": 1.41, "Ga": -0.25, "Bi": -0.58}, "mean_basin_volumes_Å3": {"La": 23.3, "Ga": 24.1, "Bi": 32.5}}, "structure": {"cell": {"a": 4.854, "c": 4.767}, "sites": [["La", "1a", 0, 0, 0], ["Ga", "1c", 0.5, 0.5, 0], ["Bi", "2e", 0, 0.5, 0.5]], "relaxed_in": "r²SCAN+rVV10", "starting_structure": "a calculated one from the Alexandria database"}, "ground_state": {"method": "r²SCAN+rVV10", "program": "our DFT code", "energy_above_hull_meV_per_atom": 125, "magnetic_order": "none"}, "notes_on_the_results": {"notes": ["The remaining notes are on the crystal's structure and ground state.", "The crystal lies 125 meV per atom above another structure of this formula, a measured one (COD 4313218) in space group P6/mmm."]}, "run_times": {"this_property": ["Our DFT code, r²SCAN+rVV10 single point with Bader charges (4 atoms, 1,936 k-points): 15 s on 4 vCPUs (AMD EPYC)."]}}